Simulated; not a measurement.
{"formula": "InHf4Te8", "space_group": "R-3m", "property": "Bader charges", "method": {"name": "r²SCAN+rVV10, with Bader's analysis of the density", "program": "our DFT code", "known_error": "In our tests on over 100 crystals, our DFT code's and VASP's mean charges of an element differed by 0.01 e in the median, and by about 0.3 e at most, in perchlorates, where our DFT code's match a calculation with all the electrons."}, "notes": ["A Bader charge is not an oxidation state: in a salt it's usually smaller, and in an alloy it also counts how the atoms share the space.", "Our own script averages the atoms' charges, and gives any maximum of the density on a bond between two like atoms of a non-metal or metalloid to those atoms.", "Electrons between the atoms, as in an electride, count as an atom's unless the density has a maximum there.", "The values leave out spin–orbit coupling."], "values": {"mean_charges_e": {"In": 0.66, "Hf": 1.77, "Te": -0.97}, "mean_basin_volumes_Å3": {"In": 26.0, "Hf": 15.1, "Te": 42.1}}, "structure": {"cell": {"a": 7.964, "c": 23.35}, "sites": [["In", "3a", 0, 0, 0], ["Hf", "3b", 0, 0, 0.5], ["Hf", "9d", 0.5, 0, 0.5], ["Te", "6c", 0, 0, 0.2416], ["Te", "18h", 0.1649, 0.8351, 0.575]], "relaxed_in": "r²SCAN+rVV10", "starting_structure": "a calculated one from the Alexandria database"}, "ground_state": {"method": "r²SCAN+rVV10", "program": "our DFT code", "energy_above_hull_meV_per_atom": 45, "magnetic_order": "none"}, "run_times": {"this_property": ["Our DFT code, r²SCAN+rVV10 single point with Bader charges (13 atoms, 245 k-points): 35 s on 16 vCPUs (Intel Xeon)."]}}